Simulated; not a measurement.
{"material": "ZrO2 with Gd on 3.12% of the cation sites, Ga on 3.12% of the cation sites and compensating vacancies on 1.56% of the O sites, stress-free", "wanted": "its permittivity, stiffness and piezoelectric constants", "series": ["ZrO2 with 1 X on cation sites, 1 Ga on cation sites and 1 anion vacancy, in a cell of 32 formula units, stress-free: the element X changes", "Fluorite oxides with 1 Gd on cation sites, 1 Ga on cation sites and 1 anion vacancy, in a cell of 32 formula units, stress-free: the host changes", "ZrO2 with n Gd on cation sites, n Ga on cation sites and n anion vacancies, in a cell of 32 formula units, stress-free: the number n changes"], "method": "Plane-wave PAW DFT in our DFT code, at 0 K, in a neutral periodic cell of 32 formula units, Zr30GdGaO63, with a smooth cutoff centred at 570 eV (510 in HSE06). Structures were searched with the learned potential PET-MAD, and relaxed on the forces of r²SCAN+rVV10. The cations are in one fixed quasi-random arrangement. Vacancies and guest anions are on the lowest sites that a search of each stress-free phase found. The search for the tetragonal phase leans against forms in which Hf and Zr lose their eighth bond, so such a form can lie lower. The cell's edges are relaxed and its angles held, but for the monoclinic one. The 4f shell of Gd is held in the core. Values in r²SCAN, PBEsol, LDA and HSE06 are each relaxed again in that functional, on its own lattice. Gaps are between the last filled and the first empty level on four k-points that include Γ, after a search for lower electronic states. Optical permittivities and Born charges are by perturbation theory, on k-points that our DFT code refines. The ions' harmonic response, the stiffness and the Berry phases are by finite differences on the k-point (¼, ¼, ¼), and in HSE06 on those four points.", "definitions": "Permittivities are relative and at fixed strain, stiffnesses are at fixed field, and piezoelectric constants are the proper ones. All are those of one domain, with no part from moving walls, hopping defects or a change of phase. Axes 1, 2 and 3 are x, y and z, which lie along or near each cell's a, b and c. In the polar phase a is the long axis, and c points along the polarisation as counted from the fluorite structure. The tetragonal phase has a cell like the fluorite's, and its fourfold axis is that of its largest shift, which is usually a. d33f is along c, with the plane across it clamped. A mean is a third of the trace. The effective polar frequency is that at which one vibration with all the Born charges' strength would give the ions' part of the permittivity. The shifts are means along axis 3, for a field or a strain along it, and linearity is tested only there. Coordinations are Hoppe's effective ones.", "known_errors": ["Mean errors of r²SCAN+rVV10 against measurements at room temperature, with marks that were set beforehand: monoclinic and polar fluorites' static permittivity, 17% on 4 values (mark 25%); bulk yttria-stabilised zirconia's static permittivity, 21% on 4 values (mark 20%) and 44% on 1 change with doping, which misses; doped tetragonal and cubic films' static permittivity, 41% on 6 values (mark 25%), which misses; yttria-stabilised zirconia's optical permittivity, 9% on 1 value (mark 10%).", "For HfO2 and its alloys alone, the sizes were off by these amounts: static permittivity −31 to +145% (8 values).", "For ZrO2 and its alloys alone, the sizes were off by these amounts: static permittivity −11 to +27% (6 values); optical permittivity +9% (1 value).", "Laboratories differ by up to about half on these permittivities. Stiffnesses, piezoelectric constants, strained films and uncompensated vacancies weren't checked against measurements.", "Against denser k-meshes, in one or two doped cells, the semilocal permittivities, stiffnesses and e33 moved by 0.2% at most, and the shears' e by under 2%, but the one k-point splits tetragonal HfO2's two equal principal values by up to 6%.", "In 16 polar cells VASP, along our DFT code's patterns of shifts, differed on average by 2.9% in the ions' part of ε33, 3.7% in e33 and 0.6% in C33.", "In 3 doped hafnias, the standard deviation between two or three quasi-random arrangements was 0 to 2% in the monoclinic phase's mean static permittivity, 1 to 5% in the polar one's, 18 to 39% in the tetragonal one's and 7 to 43% in e33.", "In 5 doped zirconias, the standard deviation between two or three quasi-random arrangements was 0 to 1% in the monoclinic phase's mean static permittivity, 1 to 10% in the polar one's, 2 to 7% in the tetragonal one's and 3 to 32% in e33."], "phases": {"polar orthorhombic (Pca2₁)": {"mean_static_permittivity": {"r²SCAN+rVV10": 26.7, "r²SCAN": 27.3, "PBEsol": 27.8, "LDA": 26.9, "HSE06": 26.0}, "static_permittivity_11_22_33": {"r²SCAN+rVV10": [21.7, 27.2, 31.3], "r²SCAN": [22.0, 28.2, 31.6], "PBEsol": [22.9, 28.9, 31.6], "LDA": [21.8, 27.3, 31.6], "HSE06": [21.2, 26.9, 29.9]}, "mean_optical_permittivity": {"r²SCAN+rVV10": 4.99, "r²SCAN": 4.97, "PBEsol": 5.44, "LDA": 5.42, "HSE06": 4.62}, "e33_C_per_m2": {"r²SCAN+rVV10": -1.35, "r²SCAN": -1.17, "PBEsol": -1.25, "LDA": -1.37, "HSE06": -1.04}, "e31_C_per_m2": {"r²SCAN+rVV10": -1.01, "r²SCAN": -1.4, "PBEsol": -0.97, "LDA": -0.09, "HSE06": -1.48}, "e32_C_per_m2": {"r²SCAN+rVV10": -1.7, "r²SCAN": -1.66, "PBEsol": -1.56, "LDA": -1.49, "HSE06": -1.53}, "e15_C_per_m2": {"r²SCAN+rVV10": -0.08, "r²SCAN": -0.15, "PBEsol": -0.11, "LDA": 0.07, "HSE06": -0.17}, "e24_C_per_m2": {"r²SCAN+rVV10": 0.85, "r²SCAN": 0.83, "PBEsol": 0.86, "LDA": 0.97, "HSE06": 0.74}, "d33_pm_per_V": {"r²SCAN+rVV10": -2.1, "r²SCAN": -1.3, "PBEsol": -2.0, "LDA": -3.1, "HSE06": -1.0}, "d31_pm_per_V": {"r²SCAN+rVV10": -0.6, "r²SCAN": -2.6, "PBEsol": -0.7, "LDA": 3.2, "HSE06": -3.2}, "d32_pm_per_V": {"r²SCAN+rVV10": -3.5, "r²SCAN": -3.0, "PBEsol": -3.3, "LDA": -4.1, "HSE06": -2.5}, "d15_pm_per_V": {"r²SCAN+rVV10": -0.9, "r²SCAN": -2.2, "PBEsol": -1.5, "LDA": 1.4, "HSE06": -2.4}, "d24_pm_per_V": {"r²SCAN+rVV10": 12.3, "r²SCAN": 11.9, "PBEsol": 13.0, "LDA": 14.7, "HSE06": 10.1}, "d33f_pm_per_V": {"r²SCAN+rVV10": -3.53, "r²SCAN": -3.05, "PBEsol": -3.39, "LDA": -3.52, "HSE06": -2.63}, "C11_C22_C33_GPa": {"r²SCAN+rVV10": [336, 385, 380], "r²SCAN": [319, 382, 380], "PBEsol": [330, 372, 367], "LDA": [352, 395, 384], "HSE06": [317, 395, 394]}, "C23_C13_C12_GPa": {"r²SCAN+rVV10": [130, 108, 144], "r²SCAN": [129, 100, 132], "PBEsol": [129, 109, 142], "LDA": [139, 125, 163], "HSE06": [132, 97, 130]}, "C44_C55_C66_GPa": {"r²SCAN+rVV10": [74, 70, 109], "r²SCAN": [73, 66, 104], "PBEsol": [70, 68, 104], "LDA": [72, 72, 112], "HSE06": [77, 66, 105]}, "Hill_bulk_and_shear_moduli_GPa": {"r²SCAN+rVV10": [206, 95], "r²SCAN": [199, 93], "PBEsol": [202, 91], "LDA": [220, 94], "HSE06": [200, 95]}, "gap_eV": {"r²SCAN+rVV10": 4.01, "r²SCAN": 4.02, "PBEsol": 3.55, "LDA": 3.58, "HSE06": 5.16}, "lattice_constants_A": {"r²SCAN+rVV10": [5.264, 5.072, 5.098], "r²SCAN": [5.281, 5.082, 5.112], "PBEsol": [5.251, 5.061, 5.086], "LDA": [5.203, 5.028, 5.047], "HSE06": [5.265, 5.068, 5.098]}, "what_explains_them_in_r²SCAN+rVV10": {"volume_per_cation_site_A3": 34.03, "density_g_per_cm3": 6.056, "by_element": {"Gd": {"coordination": 6.8, "bond_A": 2.294, "bader_charge_e": 2.21, "mean_born_charge_e": 4.07, "shift_against_O_pm_per_MV_per_cm": 1.46, "shift_against_O_pm_per_percent_of_strain": -1.72}, "Zr": {"coordination": 6.6, "bond_A": 2.143, "bader_charge_e": 2.69, "mean_born_charge_e": 5.35, "shift_against_O_pm_per_MV_per_cm": 1.12, "shift_against_O_pm_per_percent_of_strain": -0.98}, "Ga": {"coordination": 4.3, "bond_A": 1.935, "bader_charge_e": 1.99, "mean_born_charge_e": 3.44, "shift_against_O_pm_per_MV_per_cm": 1.17, "shift_against_O_pm_per_percent_of_strain": -2.27}, "O": {"coordination": 3.3, "bond_A": 2.139, "bader_charge_e": -1.35, "mean_born_charge_e": -2.67}}, "largest_shear_stress_that_the_held_shape_leaves_GPa": 0.2, "anions'_mean_polar_shift_A": 0.258, "vacancies'_and_guest_anions'_sites": [{"what": "anion vacancy", "bonded_sites": ["Ga", "Zr", "Zr"], "nearest_dopant_A": 2.1}], "effective_polar_frequency_per_cm": 288, "ions'_part_of_the_permittivity_33": {"linear": 26.4, "between fields of ±1 MV/cm": 26.5}, "with_the_ions_clamped": {"e33_C_per_m2": 0.62, "C33_GPa": 426}, "ions'_part_of_e33_C_per_m2": {"linear": -1.97, "between strains of ±0.5%": -1.97}}}, "tetragonal (P4₂/nmc)": {"mean_static_permittivity": {"r²SCAN+rVV10": 41.1, "r²SCAN": 47.2, "PBEsol": 43.8, "LDA": 36.3, "HSE06": 45.6}, "static_permittivity's_principal_values": {"r²SCAN+rVV10": [19.8, 50.2, 53.2], "r²SCAN": [19.7, 58.8, 63.2], "PBEsol": [21.3, 53.2, 56.8], "LDA": [22.0, 42.8, 44.2], "HSE06": [19.8, 56.1, 60.9]}, "mean_optical_permittivity": {"r²SCAN+rVV10": 5.03, "r²SCAN": 5.0, "PBEsol": 5.5, "LDA": 5.51, "HSE06": 4.67}, "Hill_bulk_and_shear_moduli_GPa": {"r²SCAN+rVV10": [191, 73]}, "gap_eV": {"r²SCAN+rVV10": 4.53, "r²SCAN": 4.54, "PBEsol": 4.02, "LDA": 3.97, "HSE06": 5.68}, "lattice_constants_A": {"r²SCAN+rVV10": [5.19, 5.092, 5.088], "r²SCAN": [5.216, 5.103, 5.099], "PBEsol": [5.169, 5.08, 5.076], "LDA": [5.102, 5.043, 5.038], "HSE06": [5.194, 5.086, 5.083]}, "share_of_Hf_and_Zr_with_eight_bonds_of_those_that_vacancies_allow": {"r²SCAN+rVV10": 0.95, "r²SCAN": 0.95, "PBEsol": 0.99, "LDA": 0.99, "HSE06": 0.95}, "what_explains_them_in_r²SCAN+rVV10": {"volume_per_cation_site_A3": 33.62, "density_g_per_cm3": 6.13, "by_element": {"Gd": {"coordination": 7.8, "bond_A": 2.347, "bader_charge_e": 2.22, "mean_born_charge_e": 4.07, "shift_against_O_pm_per_MV_per_cm": 1.54}, "Zr": {"coordination": 6.6, "bond_A": 2.151, "bader_charge_e": 2.69, "mean_born_charge_e": 5.4, "shift_against_O_pm_per_MV_per_cm": 1.89}, "Ga": {"coordination": 4.0, "bond_A": 1.883, "bader_charge_e": 2.0, "mean_born_charge_e": 3.29, "shift_against_O_pm_per_MV_per_cm": 1.41}, "O": {"coordination": 3.3, "bond_A": 2.146, "bader_charge_e": -1.35, "mean_born_charge_e": -2.69}}, "largest_shear_stress_that_the_held_shape_leaves_GPa": 0.6, "anions'_mean_tetragonal_shift_along_a_b_c_A": [0.25, 0.05, 0.01], "vacancies'_and_guest_anions'_sites": [{"what": "anion vacancy", "bonded_sites": ["Zr", "Zr", "Zr", "Zr"], "nearest_dopant_A": 4.0}], "effective_polar_frequency_per_cm": 226, "ions'_part_of_the_permittivity_33": {"linear": 46.7, "between fields of ±1 MV/cm": 46.7}}}, "monoclinic (P2₁/c)": {"mean_static_permittivity": {"r²SCAN+rVV10": 19.8, "r²SCAN": 20.1, "PBEsol": 20.6, "LDA": 19.5, "HSE06": 19.3}, "static_permittivity's_principal_values": {"r²SCAN+rVV10": [16.9, 20.7, 21.8], "r²SCAN": [17.3, 20.8, 22.2], "PBEsol": [17.7, 21.4, 22.8], "LDA": [16.6, 20.3, 21.6], "HSE06": [17.0, 19.8, 21.1]}, "mean_optical_permittivity": {"r²SCAN+rVV10": 4.82, "r²SCAN": 4.78, "PBEsol": 5.22, "LDA": 5.22, "HSE06": 4.44}, "Hill_bulk_and_shear_moduli_GPa": {"r²SCAN+rVV10": [162, 85]}, "gap_eV": {"r²SCAN+rVV10": 4.17, "r²SCAN": 4.17, "PBEsol": 3.63, "LDA": 3.65, "HSE06": 5.32}, "lattice_constants_A": {"r²SCAN+rVV10": [5.304, 5.141, 5.225], "r²SCAN": [5.344, 5.166, 5.22], "PBEsol": [5.307, 5.14, 5.206], "LDA": [5.25, 5.096, 5.175], "HSE06": [5.337, 5.162, 5.195]}, "what_explains_them_in_r²SCAN+rVV10": {"angles_deg": [90.0, 90.0, 99.1], "volume_per_cation_site_A3": 35.17, "density_g_per_cm3": 5.861, "by_element": {"Gd": {"coordination": 6.8, "bond_A": 2.284, "bader_charge_e": 2.2, "mean_born_charge_e": 3.99, "shift_against_O_pm_per_MV_per_cm": 0.48}, "Zr": {"coordination": 6.6, "bond_A": 2.139, "bader_charge_e": 2.68, "mean_born_charge_e": 5.26, "shift_against_O_pm_per_MV_per_cm": 0.58}, "Ga": {"coordination": 4.5, "bond_A": 1.956, "bader_charge_e": 1.99, "mean_born_charge_e": 3.58, "shift_against_O_pm_per_MV_per_cm": 1.07}, "O": {"coordination": 3.4, "bond_A": 2.137, "bader_charge_e": -1.34, "mean_born_charge_e": -2.63}}, "largest_shear_stress_that_the_held_shape_leaves_GPa": 0.8, "vacancies'_and_guest_anions'_sites": [{"what": "anion vacancy", "bonded_sites": ["Ga", "Zr", "Zr"], "nearest_dopant_A": 2.1}], "effective_polar_frequency_per_cm": 341, "ions'_part_of_the_permittivity_33": {"linear": 15.6, "between fields of ±1 MV/cm": 15.6}}}}, "changes": {"from": "ZrO2, stress-free", "the polar phase's mean static permittivity": {"r²SCAN+rVV10": 1.7, "r²SCAN": 1.5, "PBEsol": 1.4, "LDA": 2.4, "HSE06": 1.2, "methods_agree_on_the_sign": "yes"}, "the polar phase's e33, in C/m²": {"r²SCAN+rVV10": 0.31, "r²SCAN": 0.31, "PBEsol": 0.31, "LDA": 0.41, "HSE06": 0.37, "methods_agree_on_the_sign": "yes"}, "the polar phase's d33 with its plane clamped, in pm/V": {"r²SCAN+rVV10": 0.9, "r²SCAN": 0.85, "PBEsol": 0.9, "LDA": 1.24, "HSE06": 0.93, "methods_agree_on_the_sign": "yes"}, "the tetragonal phase's mean static permittivity": {"r²SCAN+rVV10": -7.6, "r²SCAN": -9.6, "PBEsol": -7.7, "LDA": -3.9, "HSE06": -6.7, "methods_agree_on_the_sign": "yes"}, "the monoclinic phase's mean static permittivity": {"r²SCAN+rVV10": 0.0, "r²SCAN": 0.0, "PBEsol": 0.0, "LDA": 0.0, "HSE06": 0.1, "methods_agree_on_the_sign": "too close to tell"}}, "r²SCAN+rVV10_structure_of_the_polar_phase": {"cell_A": [[10.528, 0.0, 0.0], [0.0, 10.144, 0.0], [0.0, 0.0, 10.197]], "fractional_positions": {"Gd": "0.9890 0.9931 0.9985", "Zr": "0.9840 0.9966 0.4944; 0.0216 0.7697 0.7366; 0.0122 0.7595 0.2517; 0.9913 0.4875 0.0081; 0.9821 0.4900 0.5027; 0.0111 0.2608 0.7451; 0.0171 0.2595 0.2526; 0.7654 0.9908 0.7475; 0.7631 0.9926 0.2481; 0.7351 0.7555 0.0012; 0.7396 0.7547 0.5031; 0.7639 0.4928 0.2475; 0.7331 0.2621 0.9941; 0.7348 0.2597 0.5011; 0.4862 0.9898 0.0024; 0.4870 0.9920 0.5003; 0.5183 0.7548 0.7513; 0.5159 0.7586 0.2525; 0.4838 0.4911 0.0010; 0.4856 0.4908 0.5031; 0.5127 0.2570 0.7514; 0.5167 0.2572 0.2505; 0.2696 0.9910 0.7522; 0.2656 0.9913 0.2505; 0.2342 0.7552 0.0016; 0.2380 0.7563 0.4967; 0.2617 0.4896 0.7528; 0.2668 0.4921 0.2541; 0.2339 0.2560 0.0026; 0.2359 0.2576 0.5018", "Ga": "0.7450 0.4948 0.7435", "O": "0.8685 0.8374 0.8633; 0.8874 0.8633 0.6185; 0.8642 0.8583 0.3748; 0.8764 0.8498 0.1279; 0.8301 0.5988 0.6074; 0.9281 0.5957 0.3324; 0.8228 0.5908 0.0706; 0.8598 0.4015 0.8606; 0.8864 0.3473 0.6132; 0.8629 0.3602 0.3698; 0.8870 0.3551 0.1193; 0.9238 0.0989 0.8117; 0.8133 0.0889 0.5652; 0.9324 0.0919 0.3184; 0.8082 0.0976 0.0737; 0.6191 0.8901 0.8741; 0.6375 0.8900 0.6240; 0.6161 0.8913 0.3758; 0.6319 0.8929 0.1246; 0.6792 0.6451 0.8275; 0.5717 0.6563 0.5739; 0.6833 0.6558 0.3280; 0.5703 0.6545 0.0785; 0.6027 0.3857 0.8785; 0.6366 0.3972 0.6305; 0.6144 0.3941 0.3764; 0.6360 0.3926 0.1251; 0.6826 0.1592 0.8188; 0.5664 0.1612 0.5716; 0.6813 0.1590 0.3227; 0.5656 0.1609 0.0696; 0.3685 0.8523 0.8758; 0.3882 0.8556 0.6247; 0.3659 0.8579 0.3747; 0.3864 0.8540 0.1254; 0.4204 0.5961 0.8269; 0.3182 0.5927 0.5779; 0.4313 0.5936 0.3278; 0.3166 0.5907 0.0747; 0.3588 0.3569 0.8739; 0.3835 0.3571 0.6259; 0.3664 0.3562 0.3763; 0.3844 0.3564 0.1256; 0.4334 0.0888 0.8234; 0.3190 0.0908 0.5730; 0.4338 0.0901 0.3212; 0.3179 0.0876 0.0713; 0.1275 0.8831 0.8651; 0.1361 0.8930 0.6216; 0.1150 0.8937 0.3737; 0.1417 0.8840 0.1280; 0.1433 0.6340 0.8325; 0.0714 0.6583 0.5707; 0.1818 0.6579 0.3231; 0.0642 0.6582 0.0763; 0.1092 0.3833 0.8786; 0.1334 0.3943 0.6266; 0.1160 0.3940 0.3780; 0.1349 0.4004 0.1279; 0.1784 0.1517 0.8260; 0.0693 0.1588 0.5716; 0.1838 0.1581 0.3261; 0.0746 0.1688 0.0834"}}, "run_times": ["one phase's search with PET-MAD, and its r²SCAN+rVV10 relaxations in our DFT code, 6 runs (95 atoms): 865 to 2,561 s each on 8 vCPUs (AMD EPYC, Intel Xeon).", "r²SCAN+rVV10 relaxations and responses to fields and strains, for 3 phases, in our DFT code (95 atoms): 5,950 s on 16 vCPUs (AMD EPYC 9755).", "the phases relaxed again in r²SCAN, in our DFT code, with steps from PET-MAD (95 atoms): 332 s on 8 vCPUs (Intel Xeon).", "r²SCAN relaxations and responses to fields and strains, for 3 phases, in our DFT code (95 atoms): 2,641 s on 16 vCPUs (AMD EPYC).", "the phases relaxed again in PBEsol, in our DFT code, with steps from PET-MAD (95 atoms): 108 s on 8 vCPUs (AMD EPYC).", "PBEsol relaxations and responses to fields and strains, for 3 phases, in our DFT code (95 atoms): 3,324 s on 16 vCPUs (Intel Xeon).", "the phases relaxed again in LDA, in our DFT code, with steps from PET-MAD (95 atoms): 174 s on 8 vCPUs (AMD EPYC).", "LDA relaxations and responses to fields and strains, for 3 phases, in our DFT code (95 atoms): 719 s on 16 vCPUs (AMD EPYC).", "HSE06 relaxations and responses to fields and strains, for 3 phases, in our DFT code (95 atoms): 11,569 s on 16 vCPUs (AMD EPYC 9R45)."]}